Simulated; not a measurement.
{"formula": "TlGaSiO4", "space_group": "P31c", "property": "refractive index and optical absorption", "method": {"name": "r²SCAN by independent particles, moved to HSE06's gap, without excitons, local fields, phonons or spin–orbit coupling", "program": "dft", "known_error": "In our tests on 54 crystals with direct gaps over 1.2 eV, it missed the refractive index measured below the gap by 3% on average, while Abbe numbers were about a quarter too high, and absorption near the edge was often only half the measured."}, "notes": ["If p, d or f levels of Tl form a band edge, spin–orbit coupling mixes them, which can brighten a weak or forbidden transition, though not one that parity forbids, and can shrink the spread between polarisations.", "The onsets share the error of HSE06's gap. In our tests on 56 compounds of Tl, Pb or Bi, HSE06 without spin–orbit coupling missed the measured gap by 0.5 eV on average, and was usually too wide.", "The remaining notes are on the crystal's structure and ground state.", "The gap in r²SCAN is typically 20 to 30% too narrow, by our tests.", "With spin–orbit coupling a gap in r²SCAN is usually too narrow, so it needn't be nearer the real one than the gap without."], "caution": "Some of these results are doubtful; see the notes after them.", "structure": {"cell": {"a": 5.263, "c": 8.989}, "sites": [["Tl", "2a", 0, 0, 0], ["Ga", "2b", "1/3", "2/3", 0.2004], ["Si", "2b", "1/3", "2/3", 0.8173], ["O", "2b", "1/3", "2/3", 0.9976], ["O", "6c", 0.0238, 0.3933, 0.7598]], "relaxed_in": "r²SCAN", "starting_structure": "a guess, made by putting other elements into another crystal's structure, and relaxing or resizing it with learned potentials"}, "values": {"refractive_index_at_long_wavelengths": 1.8, "electronic_permittivity": 3.25, "refractive_index_at_589_nm": 1.84, "refractive_index_at_589_nm_by_polarisation": {"across c": 1.84, "along c": 1.82}, "birefringence_at_long_wavelengths": 0.02, "birefringence_at_589_nm": 0.023, "abbe_number": 34, "onset_of_direct_absorption_at_1_per_μm_eV": 5.41, "onset_above_band_gap_eV": 0.11, "onset_of_direct_absorption_at_10_per_μm_eV": 5.54, "direct_absorption_at_589_nm_per_μm": 0, "efficiency_of_an_ideal_solar_cell_0.5_μm_thick_by_direct_absorption_percent": 0.0}, "ground_state": {"method": "r²SCAN", "program": "dft", "energy_above_hull_meV_per_atom": 0, "magnetic_order": "none"}, "notes_on_the_results": {"notes": ["Every transition is moved up by 0.86 eV, which makes the least direct gap 5.37 eV, as in HSE06. The band gap in HSE06 is 5.30 eV, and without phonons nothing is absorbed between the two.", "The transition across r²SCAN's least direct gap, at M, is weak: its Kane energy 2|p|²/m is 0.11 eV, as a mean over polarisations (0.10 across c and 0.12 along c). The first transition at that point whose mean Kane energy is 1 eV or more lies 0.06 eV higher.", "Some polarisation reaches 1 per μm at 5.40 eV, and at 5.81 eV all of them do, a spread of 0.40 eV. By axis, it is first reached at 5.40 eV across c and 5.81 eV along c.", "Up to 12 eV, the mean ε₂, smoothed by 0.1 eV, has peaks of 3.6 at 6.5 eV, 4.7 at 7.7 eV, 2.5 at 9.6 eV and 2.4 at 10.9 eV.", "Spin–orbit coupling, which is left out, narrows the least direct gap by 0.20 eV, and may move the onsets by as much."]}, "run_times": {"this_property": ["HSE06 single point with band energies (14 atoms, 24 k-points, bands at 1 k-point): 22 s on 16 vCPUs (Intel Xeon).", "r²SCAN single point with independent-particle optics (14 atoms, 81 k-points, 100 bands, k·p interpolation between the k-points): 74 s on 4 vCPUs (Intel Xeon).", "r²SCAN single point with independent-particle optics (14 atoms, 81 k-points, 1 k-point for the optics, 29 empty bands): 41 s on 4 vCPUs (Intel Xeon).", "Together these used 14 vCPU-minutes."]}}